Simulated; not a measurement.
{"subject": "A step of wet etching: the Ge–H bond of GeF₃–H, attacked in water by HF, with 3 further water molecules", "context": "The molecule can be a dissolved product of etching. The etchant is met in dilute HF. Clusters and etchants are crossed systematically, so this needn't be a workable etch, and one step's rate isn't a film's etch rate.", "cluster_smiles": "[F][Ge:1]([F])([F])[H:2]", "etchant_smiles": "[FH:3]", "numbered_atoms": "1 is the centre, 2 leaves it, and 3 or an atom like it attacks. Protons on N, O, S and halogens are free to move, so the names are of the starting forms.", "total_charge": 0, "method": {"search": "A learned potential (OrbMol-v2), with a correction for the solvent that we fitted to DFT, searched at random for the complexes, intermediates and saddles, with protons passing directly or by way of the other molecules. It kept only paths on which the named etchant breaks the named bond, though a water may bind the centre too, and which leave the cluster's other bonds whole. So an attack by another of the molecules, on another bond or on a capping group may be faster. Most of that search ran on a quicker network that we taught to copy the potential, which then refined the lowest. All structures are closed shells, so no path by way of radicals, or of the solid's own electrons and holes, was searched.", "structures_and_vibrations": "B3LYP-D4 in PySCF, in a C-PCM continuum of water with SMD's radii (but at least 2 Å for metals), then converged the lowest candidates, followed each saddle downhill to both its ends by relaxations in short steps, and gave the vibrations, by differences of its forces. Its basis is def2-SVP on H to F, and def2-TZVP on heavier atoms without the main groups' f functions, with diffuse functions on N, chalcogens and halogens. Every structure, vibration and energy here is from DFT or beyond. ", "energies": "Final energies are single points by PySCF, in the def2-TZVPD basis with density fitting, in SMD's continuum of water at 25 °C, with SMD18's radii for Br and I and at least 2 Å for each metal. Elements past Kr have def2's scalar-relativistic core potentials, and there is no other relativity, no spin–orbit coupling and no counterpoise correction. The second continuum is C-PCM, with 1.2 times the van der Waals radii (1.32 Å for H, and at least 2.4 Å for metals) and no surface tensions. The values in a vacuum are on the same structures. There most ions with two or more negative charges don't bind their last electrons, which only the basis holds in. CCSD(T) is a composite estimate of its basis limit in a vacuum, with ωB97M-V's solvation energy added: Hartree–Fock in quadruple zeta, MP2's correlation extrapolated from triple and quadruple zeta (both by PySCF), and Psi4's DLPNO-CCSD(T) less its local MP2 in triple zeta, with its normal cut-offs, but for a tight one on pairs and looser ones on triples. The bases are jun-cc-pV(n+d)Z for H, B to F and Al to Cl, cc-pwCVnZ for the d block, and aug-cc-pwCVnZ less its highest diffuse shell for the heavier p block, with core potentials from Cu on. The d block's outer cores and the heavier p block's d shells are correlated, and other cores are frozen. On 14 small reactions of ours, the local approximation was 0.014 eV (0.6% of their mean size) from canonical CCSD(T) on average, and at most 0.04 eV (3%), and bound every complex a little too weakly.", "charges_and_bond_orders": "Charges, Wiberg's bond orders (both in intrinsic atomic orbitals) and frontier levels are ωB97M-V's in SMD. Atoms are numbered by their lines in that point's own structure, and angles are in degrees.", "free_energies": "A free energy adds to each method's energy the zero-point and thermal terms of a rigid rotor and harmonic oscillator, with Grimme's free-rotor entropy for soft modes, at 1 mol/L. Each state is the lowest arrangement that was found for it, with no symmetry number or entropy of conformers, so values are for one bond. Changes of conformer and of hydrogen bonds, the moves of protons away from an intermediate's centre or within the reactants' and products' complexes, and a metal's uptake of water are all taken to be fast.", "barriers_and_rates": "The barrier is the largest rise in free energy along the path, from the separate reactants, their complex, or any intermediate that is reached before that rise's top. B3LYP-D4, with estimated thermal terms, judges which minima off the path are so reached. But where such a minimum seemed deep enough to raise the barrier, and its way in lay within about 30 kJ/mol of that top, ωB97M-V at 25 °C settles it for all methods. Every method's barrier is along the path that is lowest by ωB97M-V, which needn't be its own lowest. Rates are Eyring's, with no tunnelling or recrossing. The continuum is that of pure water at 25 °C at every temperature, which is a rough stand-in for a hot or concentrated bath, and its own entropy is counted in the energy. Bringing molecules together costs a gas's entropy here, so a barrier from the separate reactants probably grows too fast with temperature, by roughly 15 kJ/mol in 100 K, and these rates give no reliable activation energy."}, "known_errors": "These calculations missed their check against measurements, in every method. On 31 measured rates of molecules in water, ωB97M-V's barriers are 13 kJ/mol (17%) off on average, which is over a hundredfold in rate. It orders 49 of 53 clearly different pairs of molecules' rates rightly, but its differences are about as far off as the measured ones are large. Against 19 etch rates of Si, Ge and their compounds, each taken as one site's barrier, it's 27 kJ/mol (30%) off, and orders only 16 of 21 clear pairs rightly, so it doesn't predict selectivities. Its 22 activation energies are 30 kJ/mol (51%) too low on average. No molecule tested an oxidation, fluoride's attack on Si, or any bond of Si or Ge but Si–O, and nothing tested HfO₂, ZrO₂, a low-k film or any III–V compound but AlN. For bonds of Ge, ωB97M-V rightly makes SiGe slower than Si in TMAH, but with a barrier 40 kJ/mol (46%) too high. That of Ge in H₂O₂ is 57 (83%) too high, which wrongly makes it slower than Si there, though it really etches far faster. In our own tests, three new searches in place of the one, with an earlier and less thorough way of following them up, moved 102 barriers by 4 kJ/mol (6%) on average, 13 of them by over 10, and by at most 26. Converging and vibrating the structures again in a triple-zeta basis on every atom moved 21 smaller cases' barriers by 1.2 kJ/mol (1.4%) on average, and by at most 4. The forces leave out the grid's response. Adding it, on a finer grid, moved 34 structures' free energies by 0.3 kJ/mol on average (0.4% of a typical barrier), and by at most 3.", "separate_reactants": {"about": "The zero of every level is the cluster alone at 1 mol/L, and the etchant together with its waters at 1 mol/L, each in the continuum.", "cluster": {"centre": "Ge2", "centre's_charge": 1.72, "centre's_neighbours": [{"atoms": "Ge2–H5", "group": "H, which leaves", "length_ang": 1.51, "bond_order": 0.9, "charge": -0.04}, {"atoms": "Ge2–F1", "group": "F", "length_ang": 1.747, "bond_order": 0.66, "charge": -0.56, "hydrogen_bonds_accepted": 0, "angle_from_the_leaving_atom": 115}, {"atoms": "Ge2–F3", "group": "F", "length_ang": 1.747, "bond_order": 0.66, "charge": -0.56, "hydrogen_bonds_accepted": 0, "angle_from_the_leaving_atom": 116}, {"atoms": "Ge2–F4", "group": "F", "length_ang": 1.747, "bond_order": 0.66, "charge": -0.56, "hydrogen_bonds_accepted": 0, "angle_from_the_leaving_atom": 115}], "highest_filled_eV": -13.341, "lowest_empty_eV": 0.896}, "etchant_with_its_waters": {"molecules": "HF + 3 H₂O", "highest_filled_eV": -11.694}}, "mechanism": "associative: the centre takes a new group, and the bond breaks afterwards", "lowest_path_found": [{"point": "the reactants' complex", "molecules": "GeHF₃ + HF + 3 H₂O", "free_energy_at_25_C_kJ_per_mol": {"ωB97M-V": 31.6, "PBE0-D3(BJ)": 30.5, "r²SCAN-D4": 29.2, "LC-ωPBE-D3(BJ)": 33.3, "CCSD(T)": 33.2, "ωB97M-V in C-PCM": 40.8}, "energy_without_thermal_terms_by_ωB97M-V_kJ_per_mol": -14.5, "centre": "Ge2", "centre's_charge": 1.71, "centre's_neighbours": [{"atoms": "Ge2–H5", "group": "H, which leaves", "length_ang": 1.509, "bond_order": 0.9, "charge": -0.03}, {"atoms": "Ge2–F1", "group": "F", "length_ang": 1.751, "bond_order": 0.65, "charge": -0.55, "hydrogen_bonds_accepted": 1, "angle_from_the_leaving_atom": 116}, {"atoms": "Ge2–F3", "group": "F", "length_ang": 1.751, "bond_order": 0.65, "charge": -0.55, "hydrogen_bonds_accepted": 0, "angle_from_the_leaving_atom": 116}, {"atoms": "Ge2–F4", "group": "F", "length_ang": 1.745, "bond_order": 0.67, "charge": -0.55, "hydrogen_bonds_accepted": 0, "angle_from_the_leaving_atom": 116}], "imaginary_modes_counted_as_real_per_cm": ["3i"]}, {"point": "held point 1", "what": "No lower saddle was found for this part, in which Ge2–O9 forms. In its place this is the structure relaxed with Ge2–O9 held apart, from which DFT falls to the bonded side when it's let go.", "force_left_on_that_bond_eV_per_ang": 0.03, "free_energy_at_25_C_kJ_per_mol": {"ωB97M-V": 33.4, "PBE0-D3(BJ)": 33.6, "r²SCAN-D4": 31.3, "LC-ωPBE-D3(BJ)": 35.4, "CCSD(T)": 34.6, "ωB97M-V in C-PCM": 35.1}, "energy_without_thermal_terms_by_ωB97M-V_kJ_per_mol": -12.9, "centre": "Ge2", "centre's_charge": 1.71, "centre's_neighbours": [{"atoms": "Ge2–H5", "group": "H, which leaves", "length_ang": 1.509, "bond_order": 0.9, "charge": -0.04}, {"atoms": "Ge2–F1", "group": "F", "length_ang": 1.743, "bond_order": 0.67, "charge": -0.56, "hydrogen_bonds_accepted": 0, "angle_from_the_leaving_atom": 116}, {"atoms": "Ge2–F3", "group": "F", "length_ang": 1.752, "bond_order": 0.65, "charge": -0.55, "hydrogen_bonds_accepted": 1, "angle_from_the_leaving_atom": 115}, {"atoms": "Ge2–F4", "group": "F", "length_ang": 1.747, "bond_order": 0.66, "charge": -0.56, "hydrogen_bonds_accepted": 0, "angle_from_the_leaving_atom": 115}, {"atoms": "Ge2–O9", "group": "OH₂", "length_ang": 3.459, "bond_order": 0, "charge": -0.78, "hydrogen_bonds_accepted": 1, "angle_from_the_leaving_atom": 63}]}, {"point": "intermediate 1", "what": "an adduct", "molecules": "GeH₃OF₃ + HF + 2 H₂O", "free_energy_at_25_C_kJ_per_mol": {"ωB97M-V": 13.0, "PBE0-D3(BJ)": 14.9, "r²SCAN-D4": 8.6, "LC-ωPBE-D3(BJ)": 15.5, "CCSD(T)": 23.5, "ωB97M-V in C-PCM": 9.9}, "energy_without_thermal_terms_by_ωB97M-V_kJ_per_mol": -42.9, "centre": "Ge2", "centre's_charge": 1.63, "centre's_neighbours": [{"atoms": "Ge2–H5", "group": "H, which leaves", "length_ang": 1.517, "bond_order": 0.87, "charge": -0.09}, {"atoms": "Ge2–F1", "group": "F", "length_ang": 1.772, "bond_order": 0.61, "charge": -0.58, "hydrogen_bonds_accepted": 0, "angle_from_the_leaving_atom": 123}, {"atoms": "Ge2–F3", "group": "F", "length_ang": 1.82, "bond_order": 0.55, "charge": -0.63, "hydrogen_bonds_accepted": 0, "angle_from_the_leaving_atom": 98}, {"atoms": "Ge2–F4", "group": "F", "length_ang": 1.77, "bond_order": 0.62, "charge": -0.58, "hydrogen_bonds_accepted": 0, "angle_from_the_leaving_atom": 125}, {"atoms": "Ge2–O9", "group": "OH₂", "length_ang": 2.061, "bond_order": 0.38, "charge": -0.7, "hydrogen_bonds_accepted": 0, "angle_from_the_leaving_atom": 88}]}, {"point": "saddle 1", "what": "Between the two ends of its descents, Ge2–F6 forms and H15 moves from F6 to O7.", "unstable_mode_per_cm": "74i", "that_mode_mostly_changes": ["Ge2–F6"], "free_energy_at_25_C_kJ_per_mol": {"ωB97M-V": 50.3, "PBE0-D3(BJ)": 60.2, "r²SCAN-D4": 46.9, "LC-ωPBE-D3(BJ)": 56.5, "CCSD(T)": 65.5, "ωB97M-V in C-PCM": 54.3}, "energy_without_thermal_terms_by_ωB97M-V_kJ_per_mol": 0.8, "centre": "Ge2", "centre's_charge": 1.61, "centre's_neighbours": [{"atoms": "Ge2–H5", "group": "H, which leaves", "length_ang": 1.518, "bond_order": 0.88, "charge": -0.09}, {"atoms": "Ge2–F1", "group": "F", "length_ang": 1.819, "bond_order": 0.54, "charge": -0.62, "hydrogen_bonds_accepted": 0, "angle_from_the_leaving_atom": 97}, {"atoms": "Ge2–F3", "group": "F", "length_ang": 1.774, "bond_order": 0.61, "charge": -0.59, "hydrogen_bonds_accepted": 0, "angle_from_the_leaving_atom": 113}, {"atoms": "Ge2–F4", "group": "F", "length_ang": 1.845, "bond_order": 0.51, "charge": -0.61, "hydrogen_bonds_accepted": 1, "angle_from_the_leaving_atom": 95}, {"atoms": "Ge2–F6", "group": "FH", "length_ang": 2.667, "bond_order": 0.09, "charge": -0.53, "hydrogen_bonds_accepted": 1, "angle_from_the_leaving_atom": 74}, {"atoms": "Ge2–O9", "group": "OH₂", "length_ang": 1.983, "bond_order": 0.44, "charge": -0.63, "hydrogen_bonds_accepted": 0, "angle_from_the_leaving_atom": 149}], "other_changing_bonds": [{"atoms": "F6–H15", "length_ang": 1.036, "bond_order": 0.53}, {"atoms": "O7–H15", "length_ang": 1.367, "bond_order": 0.29}], "other_imaginary_modes_counted_as_real_per_cm": ["58i"]}, {"point": "intermediate 2", "what": "an adduct", "molecules": "GeH₃OF₄⁻ + H₃O⁺ + H₂O", "free_energy_at_25_C_kJ_per_mol": {"ωB97M-V": 10.2, "PBE0-D3(BJ)": 18.2, "r²SCAN-D4": 0.0, "LC-ωPBE-D3(BJ)": 16.7, "CCSD(T)": 34.4, "ωB97M-V in C-PCM": 13.3}, "energy_without_thermal_terms_by_ωB97M-V_kJ_per_mol": -50.7, "centre": "Ge2", "centre's_charge": 1.59, "centre's_neighbours": [{"atoms": "Ge2–H5", "group": "H, which leaves", "length_ang": 1.527, "bond_order": 0.85, "charge": -0.15}, {"atoms": "Ge2–F1", "group": "F", "length_ang": 1.807, "bond_order": 0.55, "charge": -0.61, "hydrogen_bonds_accepted": 0, "angle_from_the_leaving_atom": 168}, {"atoms": "Ge2–F3", "group": "F", "length_ang": 1.84, "bond_order": 0.51, "charge": -0.65, "hydrogen_bonds_accepted": 0, "angle_from_the_leaving_atom": 96}, {"atoms": "Ge2–F4", "group": "F", "length_ang": 1.848, "bond_order": 0.5, "charge": -0.6, "hydrogen_bonds_accepted": 1, "angle_from_the_leaving_atom": 100}, {"atoms": "Ge2–F6", "group": "F", "length_ang": 1.929, "bond_order": 0.41, "charge": -0.59, "hydrogen_bonds_accepted": 1, "angle_from_the_leaving_atom": 90}, {"atoms": "Ge2–O7", "group": "OH₂", "length_ang": 2.157, "bond_order": 0.3, "charge": -0.68, "hydrogen_bonds_accepted": 0, "angle_from_the_leaving_atom": 87}]}, {"point": "saddle 2", "what": "Between the two ends of its descents, Ge2–H5 breaks and H14 moves from O8 to H5.", "unstable_mode_per_cm": "398i", "that_mode_mostly_changes": ["O8–H14"], "free_energy_at_25_C_kJ_per_mol": {"ωB97M-V": 84.1, "PBE0-D3(BJ)": 86.0, "r²SCAN-D4": 60.1, "LC-ωPBE-D3(BJ)": 88.4, "CCSD(T)": 109.1, "ωB97M-V in C-PCM": 83.2}, "energy_without_thermal_terms_by_ωB97M-V_kJ_per_mol": 29.1, "centre": "Ge2", "centre's_charge": 1.83, "centre's_neighbours": [{"atoms": "Ge2–H5", "group": "H₂, which leaves", "length_ang": 1.82, "bond_order": 0.27, "charge": -0.12}, {"atoms": "Ge2–F1", "group": "F", "length_ang": 1.795, "bond_order": 0.56, "charge": -0.6, "hydrogen_bonds_accepted": 0, "angle_from_the_leaving_atom": 83}, {"atoms": "Ge2–F3", "group": "F", "length_ang": 1.801, "bond_order": 0.55, "charge": -0.61, "hydrogen_bonds_accepted": 0, "angle_from_the_leaving_atom": 80}, {"atoms": "Ge2–F4", "group": "F", "length_ang": 1.793, "bond_order": 0.56, "charge": -0.61, "hydrogen_bonds_accepted": 0, "angle_from_the_leaving_atom": 91}, {"atoms": "Ge2–F6", "group": "F", "length_ang": 1.784, "bond_order": 0.58, "charge": -0.6, "hydrogen_bonds_accepted": 0, "angle_from_the_leaving_atom": 174}, {"atoms": "Ge2–O9", "group": "OH₂", "length_ang": 1.968, "bond_order": 0.43, "charge": -0.67, "hydrogen_bonds_accepted": 0, "angle_from_the_leaving_atom": 90}], "other_changing_bonds": [{"atoms": "H5–H14", "length_ang": 0.867, "bond_order": 0.59}, {"atoms": "O8–H14", "length_ang": 1.504, "bond_order": 0.2}]}, {"point": "the products' complex", "molecules": "GeH₄O₂F₄ + H₂ + H₂O", "free_energy_at_25_C_kJ_per_mol": {"ωB97M-V": -29.4, "PBE0-D3(BJ)": -11.5, "r²SCAN-D4": -38.7, "LC-ωPBE-D3(BJ)": -20.4, "CCSD(T)": -8.1, "ωB97M-V in C-PCM": -32.0}, "energy_without_thermal_terms_by_ωB97M-V_kJ_per_mol": -77.2, "centre": "Ge2", "centre's_charge": 1.88, "centre's_neighbours": [{"atoms": "Ge2–H5", "group": "H₂, which leaves", "length_ang": 4.421, "bond_order": 0, "charge": 0.01}, {"atoms": "Ge2–F1", "group": "F", "length_ang": 1.791, "bond_order": 0.57, "charge": -0.61, "hydrogen_bonds_accepted": 0}, {"atoms": "Ge2–F3", "group": "F", "length_ang": 1.791, "bond_order": 0.57, "charge": -0.61, "hydrogen_bonds_accepted": 0}, {"atoms": "Ge2–F4", "group": "F", "length_ang": 1.794, "bond_order": 0.55, "charge": -0.61, "hydrogen_bonds_accepted": 0}, {"atoms": "Ge2–F6", "group": "F", "length_ang": 1.801, "bond_order": 0.55, "charge": -0.61, "hydrogen_bonds_accepted": 0}, {"atoms": "Ge2–O7", "group": "OH₂", "length_ang": 2.007, "bond_order": 0.4, "charge": -0.66, "hydrogen_bonds_accepted": 0}, {"atoms": "Ge2–O9", "group": "OH₂", "length_ang": 2.014, "bond_order": 0.4, "charge": -0.67, "hydrogen_bonds_accepted": 0}]}], "barrier": {"at_25_C_kJ_per_mol": {"ωB97M-V": 84.1, "PBE0-D3(BJ)": 86.0, "r²SCAN-D4": 68.5, "LC-ωPBE-D3(BJ)": 88.4, "CCSD(T)": 109.1, "ωB97M-V in C-PCM": 83.2}, "range_over_the_methods_kJ_per_mol": 40.6, "that_range_as_percent_of_ωB97M-V's_barrier": 48, "by_ωB97M-V_it_runs": "from the separate reactants to saddle 2", "its_parts_by_ωB97M-V_kJ_per_mol": {"energy_in_a_vacuum": 113.7, "the_continuum": -84.7, "zero_point_energy": 3.2, "thermal_enthalpy": -0.8, "minus_T_times_entropy": 52.7}, "the_same_rise_by_the_structures'_B3LYP-D4_kJ_per_mol": 102.2}, "rates": [{"celsius": 25, "barrier_by_ωB97M-V_kJ_per_mol": 84.1, "log10_of_the_rate_per_second_with_1_mol_per_L_of_etchant": {"ωB97M-V": -1.9, "PBE0-D3(BJ)": -2.3, "r²SCAN-D4": 0.8, "LC-ωPBE-D3(BJ)": -2.7, "CCSD(T)": -6.3, "ωB97M-V in C-PCM": -1.8}, "log10_of_the_dilute_rate_constant_from_the_separate_reactants_by_ωB97M-V_L_per_mol_s": -1.9}, {"celsius": 80, "barrier_by_ωB97M-V_kJ_per_mol": 94.0, "log10_of_the_rate_per_second_with_1_mol_per_L_of_etchant": {"ωB97M-V": -1.0, "PBE0-D3(BJ)": -1.3, "r²SCAN-D4": 2.5, "LC-ωPBE-D3(BJ)": -1.7, "CCSD(T)": -4.7, "ωB97M-V in C-PCM": -0.9}}], "another_path": {"mechanism": "associative: the centre takes a new group, and the bond breaks afterwards", "points": ["the reactants' complex", {"point": "held point 2", "what": "No lower saddle was found for this part, in which Ge2–F6 forms, H14 moves from F6 to O8 and H16 moves from O8 to O9. In its place this is the structure relaxed with Ge2–F6 held apart, from which DFT falls to the bonded side when it's let go.", "force_left_on_that_bond_eV_per_ang": 0.03, "free_energy_at_25_C_kJ_per_mol": {"ωB97M-V": 32.2, "PBE0-D3(BJ)": 32.4, "r²SCAN-D4": 29.8, "LC-ωPBE-D3(BJ)": 32.5, "CCSD(T)": 35.3, "ωB97M-V in C-PCM": 40.4}, "energy_without_thermal_terms_by_ωB97M-V_kJ_per_mol": -15.0, "centre": "Ge2", "centre's_charge": 1.7, "centre's_neighbours": [{"atoms": "Ge2–H5", "group": "H, which leaves", "length_ang": 1.507, "bond_order": 0.89, "charge": -0.04}, {"atoms": "Ge2–F1", "group": "F", "length_ang": 1.747, "bond_order": 0.66, "charge": -0.56, "hydrogen_bonds_accepted": 0, "angle_from_the_leaving_atom": 116}, {"atoms": "Ge2–F3", "group": "F", "length_ang": 1.749, "bond_order": 0.66, "charge": -0.56, "hydrogen_bonds_accepted": 0, "angle_from_the_leaving_atom": 114}, {"atoms": "Ge2–F4", "group": "F", "length_ang": 1.747, "bond_order": 0.66, "charge": -0.56, "hydrogen_bonds_accepted": 0, "angle_from_the_leaving_atom": 116}, {"atoms": "Ge2–F6", "group": "FH", "length_ang": 3.369, "bond_order": 0, "charge": -0.57, "hydrogen_bonds_accepted": 1, "angle_from_the_leaving_atom": 73}]}, {"point": "intermediate 3", "what": "an adduct", "molecules": "GeHF₄⁻ + H₃O⁺ + 2 H₂O", "free_energy_at_25_C_kJ_per_mol": {"ωB97M-V": 0.2, "PBE0-D3(BJ)": 2.1, "r²SCAN-D4": -8.4, "LC-ωPBE-D3(BJ)": 4.6, "CCSD(T)": 14.4, "ωB97M-V in C-PCM": 2.1}, "energy_without_thermal_terms_by_ωB97M-V_kJ_per_mol": -60.3, "centre": "Ge2", "centre's_charge": 1.65, "centre's_neighbours": [{"atoms": "Ge2–H5", "group": "H, which leaves", "length_ang": 1.519, "bond_order": 0.88, "charge": -0.1}, {"atoms": "Ge2–F1", "group": "F", "length_ang": 1.789, "bond_order": 0.59, "charge": -0.57, "hydrogen_bonds_accepted": 1, "angle_from_the_leaving_atom": 124}, {"atoms": "Ge2–F3", "group": "F", "length_ang": 1.789, "bond_order": 0.59, "charge": -0.57, "hydrogen_bonds_accepted": 1, "angle_from_the_leaving_atom": 124}, {"atoms": "Ge2–F4", "group": "F", "length_ang": 1.831, "bond_order": 0.53, "charge": -0.64, "hydrogen_bonds_accepted": 0, "angle_from_the_leaving_atom": 96}, {"atoms": "Ge2–F6", "group": "F", "length_ang": 1.9, "bond_order": 0.45, "charge": -0.6, "hydrogen_bonds_accepted": 1, "angle_from_the_leaving_atom": 91}]}, {"point": "saddle 3", "what": "Between the two ends of its descents, Ge2–O7 forms, Ge2–H5 breaks, H10 moves from O7 to O8 and H13 moves from O8 to H5.", "unstable_mode_per_cm": "415i", "that_mode_mostly_changes": ["O8–H13"], "free_energy_at_25_C_kJ_per_mol": {"ωB97M-V": 91.0, "PBE0-D3(BJ)": 92.8, "r²SCAN-D4": 66.5, "LC-ωPBE-D3(BJ)": 93.4, "CCSD(T)": 117.4, "ωB97M-V in C-PCM": 88.3}, "energy_without_thermal_terms_by_ωB97M-V_kJ_per_mol": 42.1, "centre": "Ge2", "centre's_charge": 1.82, "centre's_neighbours": [{"atoms": "Ge2–H5", "group": "H₂, which leaves", "length_ang": 1.769, "bond_order": 0.32, "charge": -0.13}, {"atoms": "Ge2–F1", "group": "F", "length_ang": 1.791, "bond_order": 0.57, "charge": -0.6, "hydrogen_bonds_accepted": 0, "angle_from_the_leaving_atom": 176}, {"atoms": "Ge2–F3", "group": "F", "length_ang": 1.805, "bond_order": 0.54, "charge": -0.61, "hydrogen_bonds_accepted": 0, "angle_from_the_leaving_atom": 83}, {"atoms": "Ge2–F4", "group": "F", "length_ang": 1.801, "bond_order": 0.56, "charge": -0.61, "hydrogen_bonds_accepted": 0, "angle_from_the_leaving_atom": 83}, {"atoms": "Ge2–F6", "group": "F", "length_ang": 1.799, "bond_order": 0.55, "charge": -0.61, "hydrogen_bonds_accepted": 0, "angle_from_the_leaving_atom": 90}, {"atoms": "Ge2–O7", "group": "OH₂", "length_ang": 1.967, "bond_order": 0.43, "charge": -0.69, "hydrogen_bonds_accepted": 0, "angle_from_the_leaving_atom": 89}], "other_changing_bonds": [{"atoms": "H5–H13", "length_ang": 0.887, "bond_order": 0.54}, {"atoms": "O8–H13", "length_ang": 1.432, "bond_order": 0.24}]}, "the products' complex"], "barrier_at_25_C_kJ_per_mol": {"ωB97M-V": 91.0, "PBE0-D3(BJ)": 92.8, "r²SCAN-D4": 74.9, "LC-ωPBE-D3(BJ)": 93.4, "CCSD(T)": 117.4, "ωB97M-V in C-PCM": 88.3}}, "net_reaction": {"about": "That bond's reaction with the neutral reagent, between separate molecules in the continuum with no explicit water, each at 1 mol/L but for water, which is pure. Against eight measured equilibria, ωB97M-V's net reactions are 28 kJ/mol (109%) too favourable for the four in which HF replaces a borate's OH, and 6 (47%) off on average for the rest. Against the NBS tables (Wagman et al., J. Phys. Chem. Ref. Data 11, Suppl. 2, 1982), ωB97M-V in SMD hydrates a lone HF 14 kJ/mol (43%) too weakly, and a water 4 kJ/mol (16%) too strongly, which by itself makes the side with HF too high.", "smiles": "F + [F][GeH]([F])[F] >> [F][Ge]([F])([F])[F] + [H][H]", "free_energy_at_25_C_kJ_per_mol": {"ωB97M-V": 13.6, "PBE0-D3(BJ)": 17.9, "r²SCAN-D4": 1.3, "LC-ωPBE-D3(BJ)": 16.3, "CCSD(T)": 15.8, "ωB97M-V in C-PCM": 5.4}, "energy_without_thermal_terms_by_ωB97M-V_kJ_per_mol": 18.1}, "other_saddles_or_held_points": {"about": "These are the structures' own B3LYP-D4 energies, with no thermal terms, above the reactants' complex. None is on the paths above.", "list": [{"between": ["the products' complex", "intermediate 1"], "is_a_saddle": true, "energy_kJ_per_mol": 72.8, "changing_bonds_ang": ["Ge–H 1.75", "H–H 0.90", "O–H 1.40"]}]}, "starts_in_the_search": 8838, "series": ["Ge–H, with F or SiH₃ on the centre, in which what changes is the number of SiH₃ groups on the centre", "Ge–H, with F or GeH₃ on the centre, in which what changes is the number of GeH₃ groups on the centre", "GeF₃–H with each etchant"], "structures_ang": {"the separate cluster": ["F -1.230 -1.153 -0.098", "Ge -0.039 0.124 -0.067", "F 0.320 0.279 1.636", "F 1.392 -0.649 -0.704", "H -0.443 1.400 -0.766"], "the reactants' complex": ["F -1.533 1.834 1.065", "Ge -1.377 1.632 -0.667", "F -2.402 0.248 -0.983", "F -2.322 2.961 -1.287", "H 0.035 1.530 -1.191", "F 2.241 0.490 0.952", "O -0.540 -1.913 -0.031", "O 0.238 -0.353 2.004", "O 1.634 -0.903 -1.390", "H 1.392 0.160 1.426", "H -1.339 -1.539 -0.437", "H 0.202 -1.625 -0.617", "H -0.141 -0.957 1.302", "H -0.406 0.371 2.094", "H 2.326 -1.548 -1.603", "H 1.991 -0.388 -0.637"], "held point 1": ["F 0.347 1.289 1.458", "Ge -0.677 0.315 2.478", "F 0.043 -1.278 2.355", "F -0.203 0.813 4.084", "H -2.159 0.380 2.203", "F 0.150 1.808 -1.922", "O 1.982 0.319 -1.394", "O 0.488 -1.727 -0.539", "O -1.655 -0.023 -0.822", "H 1.523 -0.508 -1.068", "H 2.485 0.055 -2.181", "H 0.949 1.200 -1.728", "H -0.354 -1.216 -0.631", "H 0.584 -1.858 0.418", "H -2.343 -0.273 -1.457", "H -1.161 0.703 -1.255"], "intermediate 1": ["F 1.959 0.777 0.058", "Ge 1.982 -0.484 1.304", "F 3.600 0.085 1.914", "F 1.180 0.091 2.774", "H 2.361 -1.925 1.024", "F -0.238 -1.653 -1.870", "O -1.559 0.333 -2.202", "O -1.601 1.149 0.416", "O 0.061 -0.938 0.709", "H -1.218 2.011 0.645", "H -0.790 -0.806 -2.059", "H -1.619 0.742 -1.302", "H -1.116 0.989 -2.765", "H -0.568 -0.162 0.684", "H -2.459 1.118 0.870", "H 0.025 -1.328 -0.198"], "saddle 1": ["F 1.799 -1.407 -0.780", "Ge 0.961 -1.127 0.810", "F 0.925 -2.835 1.289", "F -0.341 -0.617 2.014", "H 2.081 -0.352 1.478", "F 0.762 1.378 -0.083", "O -1.088 1.956 1.328", "O 0.187 1.029 -2.816", "O -0.624 -1.125 -0.381", "H -1.476 -1.365 0.029", "H -1.170 1.101 1.797", "H -1.920 2.071 0.838", "H 0.098 0.070 -2.919", "H 0.375 1.149 -1.866", "H -0.048 1.694 0.480", "H -0.523 -1.619 -1.216"], "intermediate 2": ["F -1.194 0.708 -0.104", "Ge -0.766 -0.746 0.880", "F -1.980 -0.198 2.149", "F 0.629 0.156 1.690", "H -0.549 -2.137 1.471", "F 0.357 -1.217 -0.616", "O -2.382 -1.601 -0.265", "O 2.190 1.830 0.315", "O 1.777 0.496 -1.731", "H 1.164 -0.228 -1.343", "H -3.046 -0.957 -0.567", "H -2.877 -2.290 0.214", "H 1.608 1.318 0.929", "H 1.821 2.728 0.286", "H 1.979 1.150 -0.905", "H 1.269 0.989 -2.401"], "saddle 2": ["F 1.940 -1.452 2.092", "Ge 1.506 -0.212 0.869", "F 2.806 -0.727 -0.265", "F -0.011 0.232 1.717", "H 0.676 -1.624 0.076", "F 2.468 1.102 1.596", "O -1.676 1.323 -0.787", "O -1.608 -1.418 -0.489", "O 0.889 0.964 -0.584", "H -2.122 -1.711 0.282", "H -1.788 -0.451 -0.575", "H -0.110 1.133 -0.672", "H -2.059 1.878 -0.088", "H -0.162 -1.471 -0.081", "H 1.238 0.732 -1.463", "H -1.987 1.701 -1.626"], "the products' complex": ["F 1.853 -0.106 2.260", "Ge 1.128 -0.796 0.775", "F 2.262 -2.178 0.671", "F -0.119 -1.727 1.667", "H 0.258 3.429 -0.195", "F 2.131 0.232 -0.311", "O -0.212 0.698 0.797", "O -2.148 -0.297 -0.731", "O 0.221 -1.494 -0.882", "H -2.520 0.208 -1.472", "H 0.137 1.537 0.438", "H -1.048 0.491 0.289", "H 0.976 3.193 -0.299", "H -2.896 -0.760 -0.317", "H -0.719 -1.169 -0.990", "H 0.696 -1.262 -1.701"], "held point 2": ["F -1.156 -2.305 1.262", "Ge -1.867 -0.779 0.795", "F -3.255 -0.663 1.853", "F -2.600 -1.138 -0.749", "H -0.954 0.419 0.831", "F 0.640 -1.407 -1.366", "O 1.882 -0.584 1.005", "O 0.098 0.868 -1.949", "O 1.091 1.958 0.281", "H 1.467 -1.020 0.234", "H 1.446 1.107 0.640", "H 1.393 -0.922 1.772", "H -0.863 1.003 -1.969", "H 0.384 -0.452 -1.646", "H 1.862 2.533 0.164", "H 0.430 1.382 -1.158"], "intermediate 3": ["F 1.250 0.789 -1.426", "Ge -0.408 0.603 -2.072", "F -1.641 0.879 -0.806", "F -0.428 2.398 -2.437", "H -0.727 0.148 -3.485", "F -0.329 -1.195 -1.462", "O 2.299 -0.158 0.987", "O -1.743 -0.097 1.809", "O 0.176 -1.582 1.014", "H 1.047 -1.037 1.110", "H 2.351 0.517 1.683", "H 2.086 0.330 0.166", "H -1.832 0.402 0.972", "H -1.504 0.563 2.480", "H -0.025 -1.544 0.027", "H -0.572 -1.016 1.441"], "saddle 3": ["F -0.846 -1.482 2.198", "Ge -0.845 -1.211 0.428", "F 0.043 -2.740 0.069", "F -2.455 -1.971 0.155", "H -0.854 -1.070 -1.336", "F -1.538 0.446 0.552", "O 0.921 -0.346 0.468", "O 0.009 0.876 -2.242", "O 1.234 1.895 1.665", "H 0.947 0.705 -2.438", "H 1.648 -0.931 0.745", "H 1.016 0.550 0.963", "H -0.506 -0.302 -1.612", "H -0.425 0.949 -3.110", "H 1.018 2.635 1.074", "H 0.632 1.998 2.421"]}, "run_times": ["search by a learned potential (OrbMol-v2) plus a model of solvation, 2 runs (11 to 16 atoms): 238 to 967 s each on 16 vCPUs (AMD EPYC, Intel Xeon).", "convergence of saddles, with the descents to their ends, by B3LYP-D4 in C-PCM water, in PySCF, 6 runs (16 atoms): 468 to 784 s each on 4 vCPUs (AMD EPYC, Intel Xeon).", "relaxation of the lowest candidates by B3LYP-D4 in C-PCM water, in PySCF, 10 runs (2 to 16 atoms): 12 to 422 s each on 4 vCPUs (AMD EPYC, Intel Xeon).", "vibrations by B3LYP-D4 in C-PCM water, in PySCF, 10 runs (16 atoms): 143 to 230 s each on 16 vCPUs (AMD EPYC, Intel Xeon).", "def2-TZVPD single points in PySCF, in four functionals in SMD water, and in ωB97M-V also in C-PCM and a vacuum, 17 runs (2 to 16 atoms): 5 to 373 s each on 4 vCPUs (AMD EPYC, Intel Xeon).", "search by a learned potential (OrbMol-v2) plus a model of solvation, 4 runs (2 to 5 atoms): 11 to 18 s each on 4 vCPUs (AMD EPYC).", "vibrations by B3LYP-D4 in C-PCM water, in PySCF, 5 runs (2 to 11 atoms): 4 to 113 s each on 4 vCPUs (AMD EPYC)."]}